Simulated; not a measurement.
{"formula": "Ca4HfN4", "space_group": "P-1", "property": "surface energy and band edges", "of": {"face": "(2 -2 1)", "termination": "Ca4HfN4, with Ca4HfN4 at 1.71 Å beneath it as cut"}, "method": {"name": "r²SCAN on a slab, with HSE06 for the band edges that are marked so", "program": "dft", "known_error": "In our tests on ten faces, ionisation energies were on average 0.4 eV off in HSE06 and 0.8 in r²SCAN, and up to 1.1 and 1.7 too low (MgO), and seven faces' affinities 0.3 and 0.4 eV off on average, and up to 0.9 and 1.2; the surface energy is untested."}, "notes": ["The band edges are the crystal's own, and leave out the face's states in the gap.", "The cut breaks 13.6 Ca–N (2.37 to 2.57 Å) and 2.3 Hf–N (2.08 Å) bonds per nm², for the two new faces together.", "The slab is bare and stoichiometric. A learned potential (PET-OMat) chose its cut and starting positions, from which r²SCAN relaxed it, with its middle held. A reconstruction may have been missed.", "The values leave out spin–orbit coupling.", "The remaining notes are on the crystal's structure and ground state.", "The gap in r²SCAN is typically 20 to 30% too narrow, by our tests."], "caution": "Some of these results are doubtful; see the notes after them.", "structure": {"cell": {"a": 6.095, "b": 6.099, "c": 9.253, "alpha": 84.8, "beta": 70.78, "gamma": 68.45}, "sites": [["Ca", "2i", 0.0407, 0.2462, 0.4032], ["Ca", "2i", 0.2639, 0.2444, 0.9924], ["Ca", "2i", 0.3099, 0.7311, 0.8075], ["Ca", "2i", 0.4505, 0.2635, 0.5738], ["Hf", "2i", 0.1062, 0.7192, 0.2367], ["N", "2i", 0.0741, 0.4878, 0.802], ["N", "2i", 0.1848, 0.0155, 0.6159], ["N", "2i", 0.3029, 0.5141, 0.3779], ["N", "2i", 0.3061, 0.8459, 0.0477]], "relaxed_in": "r²SCAN", "starting_structure": "a calculated one from the Materials Project", "slab": {"atoms": 162, "thickness_A": 15.4, "surface_cell": {"a": 10.08, "b": 17.47, "gamma": 91.1}}}, "values": {"surface_energy_J_per_m2": 1.51, "ionisation_energy_eV": 2.78, "electron_affinity_eV": 1.15, "ionisation_energy_hse06_eV": 3.09, "electron_affinity_hse06_eV": 0.94, "gap_at_face_eV": 0.72, "empty_surface_states_below_conduction_bottom_eV": 0.91, "tensile_surface_stress_averaged_over_directions_N_per_m": 0.2, "outer_atoms_move_out_from_slab_middle_A": {"Ca": {"least": -0.6, "greatest": 0.16}, "N": {"least": -0.95, "greatest": -0.12}, "Hf": -0.07}}, "ground_state": {"method": "r²SCAN", "program": "dft", "energy_above_hull_meV_per_atom": 0, "magnetic_order": "none"}, "notes_on_the_results": {"notes": ["Relaxing moves N atoms by up to 1.2 Å, so the values are of a face that has rearranged, and may no longer end as it was cut.", "Another cut of this face gives 1.55 J/m²."]}, "run_times": {"this_property": ["The learned potential PET-OMat, first guess at the structure, which DFT may not use (18 atoms): 11 s on 4 vCPUs (AMD EPYC).", "The learned potential PET-OMat, screening and relaxations of candidate slabs, 3 runs (at most 128 atoms): from 70 s (1 face) to 10 min (19 faces) on 16 vCPUs, summing to 13 min.", "r²SCAN relaxation in a fixed cell (54 atoms, 6 k-points, cell with vacuum, 6 steps): 4 s on one H100 GPU.", "r²SCAN relaxation in a fixed cell, 9 runs (cell with vacuum): from 66 s (90 atoms, 6 k-points, 5 steps) to 12 min (162 atoms, 12 k-points, 6 steps) on 16 vCPUs (Intel Xeon), summing to 46 min.", "r²SCAN single point, 2 runs: 33 s (18 atoms, 40 k-points) and 47 s (54 atoms, 8 k-points, cell with vacuum) on 4 vCPUs.", "r²SCAN single point, 13 runs: from 14 s (18 atoms, 120 k-points) to 12 min (162 atoms, 24 k-points, cell with vacuum) on 16 vCPUs (Intel Xeon), summing to 55 min.", "r²SCAN single point with band energies, 4 runs (cell with vacuum): from 2.1 min (90 atoms, 8 k-points, bands at 17 k-points) to 24 min (162 atoms, 24 k-points, bands at 14 k-points) on 16 vCPUs (Intel Xeon), summing to 49 min.", "r²SCAN single point with band energies, 2 runs (18 atoms, bands at 1 k-point): 13 s (24 k-points) and 38 s (40 k-points) on 4 vCPUs (Intel Xeon).", "HSE06 single point with band energies (18 atoms, 40 k-points, bands at 1 k-point): 31 s on 16 vCPUs (Intel Xeon).", "HSE06 single point, 3 runs (cell with vacuum): from 1.7 min (54 atoms, 4 k-points) to 20 min (108 atoms, 4 k-points) on 16 vCPUs (Intel Xeon), summing to 29 min.", "Together these used 51 vCPU-hours and 4 s of an H100.", "These runs were for 4 cuts of its faces together."]}}